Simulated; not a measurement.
{"formula": "Au2Bi3", "space_group": "C2/c", "property": "electric field gradients and quadrupole couplings", "method": {"name": "r²SCAN+rVV10", "program": "dft", "known_error": "These runs use's own PAW data, which differ from the ground state's."}, "notes": ["Spin–orbit coupling is left out, which can move the gradients at and beside Au and Bi. In our tests it moved some heavy elements' by next to nothing, and Bi's in Bi₂Se₃ by over half."], "caution": "Some of these results are doubtful; see the notes after them.", "values": {"sites": {"Au": {"Vzz_1e21_V_per_m2": -1.36, "asymmetry": 0.75, "isotope": "197Au", "quadrupole_coupling_size_MHz": 18.0, "highest_NQR_line_MHz": 9.82}, "Bi1": {"Vzz_1e21_V_per_m2": -14.8, "asymmetry": 0.36, "Vzz_axis": "at 43° to its shortest bond (to Au)", "isotope": "209Bi", "quadrupole_coupling_size_MHz": 151, "highest_NQR_line_MHz": 25.0}, "Bi2": {"Vzz_1e21_V_per_m2": -21.6, "asymmetry": 0.33, "Vzz_axis": "at 39° to its shortest bond (to Au)", "isotope": "209Bi", "quadrupole_coupling_size_MHz": 220, "highest_NQR_line_MHz": 36.4}}}, "structure": {"cell": {"a": 11.404, "b": 7.915, "c": 7.07, "beta": 120.31}, "sites": [["Au", "8f", 0.0842, 0.2461, 0.1467], ["Bi", "4e", 0, 0.5763, 0.25], ["Bi", "8f", 0.1766, 0.0623, 0.5676]], "relaxed_in": "r²SCAN+rVV10", "starting_structure": "a calculated one from the Alexandria database"}, "ground_state": {"method": "r²SCAN+rVV10", "program": "dft", "energy_above_hull_meV_per_atom": 60, "magnetic_order": "none"}, "notes_on_the_results": {"notes": ["The gradients are for atoms at rest. Vzz is the tensor's principal value of largest size. A coupling is the size of eQVzz/h, for the isotope's tabulated quadrupole moment Q (Stone, IAEA, INDC(NDS)-0833, 2021, and for Bi arXiv:2503.19488). A site's number counts its element's sites in the structure's order.", "By Löwdin's projections in the DFT code, Bi1's p orbital along the axis of Vzz holds 1.10 electrons, and the two across it 1.06 each on average; Bi2's p orbital along the axis of Vzz holds 1.16 electrons, and the two across it 1.05 each on average. These counts move charge from anions to cations, so they compare only between sites with like neighbours, and to about 0.03 electron. In our tests an imbalance of under 0.2 electron followed the gradient poorly.", "The gradient at Au is less sure than the known error says. Those of linear gold(I) were 11 to 38% too small, and those of square-planar gold(III) up to 1.9 mm/s off, most of all where the measured one is near zero.", "At Au, a coarser mesh of k-points may change the gradient by up to a quarter, or by 0.04 × 10²¹ V/m² where it is small.", "The remaining notes are on the crystal's structure and ground state.", "Another structure of this formula, one from Alexandria in space group P2_1/m, lies 18 meV per atom below the crystal."]}, "run_times": {"this_property": ["r²SCAN+rVV10 single point with electric field gradients (10 atoms, 1,536 k-points): 3.6 min on 16 vCPUs (Intel Xeon).", "r²SCAN+rVV10 single point with electric field gradients on a coarser k-mesh as a check (10 atoms, 9×9×9 k-mesh): 83 s on 16 vCPUs (Intel Xeon).", "r²SCAN+rVV10 single point (10 atoms, 7×7×7 k-mesh): 34 s on 16 vCPUs (Intel Xeon).", "Together these used 90 vCPU-minutes."]}}